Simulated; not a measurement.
{"material": "MgIn3", "structure_type": "space group Pm-3m", "space_group": "Pm-3m (221)", "method": "Plane-wave PAW DFT, on a perfect, fully ordered crystal. r²SCAN, PBEsol and RPBE each relaxed it at 0 K within its space group, and searched its primitive cell for a lower electronic or magnetic state. Each keeps its own lattice. The main method is r²SCAN, whose lattice and moments any further method takes, with no such search. Spin–orbit coupling is left out unless it's named. Each film or square line is a flawless single crystal at 295 K, with the bulk's bands, and with walls that are assumed to scatter every electron diffusely. Grain boundaries, liners, surface states and confinement are left out, so the narrowest widths only show that model's limit. It's solved in the relaxation-time approximation, in which each state takes the transport time of the nearest patch of the Fermi surface in the bulk's full Boltzmann solution for scattering by phonons. A mean is over 192 evenly spread orientations, as for long grains in series.", "lab_check": "This model passed its lab check on elemental metals' films. With diffuse faces the main method differed from 16 measured rises in resistivity of thin single-crystal films, of 6 elemental metals and nearly all from one laboratory, by 39% on average (12 too low), where our limit for passing is 50%, and gave about half of the one magnet's. It differed from 12 less certain values by a factor of 1.5 on average. An earlier study of this model missed a stricter limit on more films. Lines are unchecked. No compound has a firm check.", "conventional_cell_by_method": {"r²SCAN": {"a_A": 4.5981}, "PBEsol": {"a_A": 4.5727}, "RPBE": {"a_A": 4.7302}}, "primitive_cell_in_r²SCAN": {"vectors_A": [[4.5981, 0.0, 0.0], [0.0, 4.5981, 0.0], [0.0, 0.0, 4.5981]], "fractional_sites": [["Mg", 0.0, 0.0, 0.0], ["In", 0.0, 0.5, 0.5], ["In", 0.5, 0.0, 0.5], ["In", 0.5, 0.5, 0.0]]}, "largest_difference_from_a_fuller_solution_on_the_Cartesian_axes_at_5_to_20_nm_percent": {"r²SCAN": 0.5, "PBEsol": 0.5, "RPBE": 0.6, "r²SCAN with spin–orbit coupling": 0.4}, "widths_nm": [2, 3, 4, 5, 7, 10, 15, 20, 30, 50], "mean_resistivity_uohm_cm": {"r²SCAN": {"bulk": 8.05, "film": [28.2, 22.3, 19.0, 17.0, 14.6, 12.7, 11.1, 10.3, 9.5, 8.88], "line": [54.9, 39.5, 31.7, 27.0, 21.6, 17.4, 14.2, 12.6, 10.9, 9.71]}, "PBEsol": {"bulk": 7.4, "film": [26.7, 21.0, 17.9, 16.0, 13.7, 11.9, 10.4, 9.58, 8.81, 8.21], "line": [52.4, 37.7, 30.2, 25.7, 20.4, 16.4, 13.3, 11.7, 10.2, 9.01]}, "RPBE": {"bulk": 9.49, "film": [30.4, 24.2, 20.8, 18.7, 16.2, 14.2, 12.6, 11.8, 10.9, 10.3], "line": [57.3, 41.5, 33.6, 28.7, 23.2, 18.9, 15.6, 14.0, 12.4, 11.2]}, "r²SCAN with spin–orbit coupling": {"bulk": 8.28, "film": [28.7, 22.7, 19.4, 17.4, 14.9, 13.0, 11.4, 10.6, 9.75, 9.12], "line": [55.7, 40.1, 32.3, 27.5, 22.0, 17.8, 14.5, 12.8, 11.2, 9.96]}}, "least_and_most_of_the_orientations_tried_in_r²SCAN_uohm_cm": {"film": {"5 nm": [15.6, 17.9], "10 nm": [12.1, 13.1], "20 nm": [10.1, 10.4]}, "line": {"5 nm": [25.0, 29.3], "10 nm": [16.7, 18.3], "20 nm": [12.3, 12.9]}}, "by_top_face_in_r²SCAN_uohm_cm": {"(001), with the current along [100]": {"film": {"5 nm": 16.4, "10 nm": 12.4, "20 nm": 10.2}, "line": {"5 nm": 27.5, "10 nm": 17.5, "20 nm": 12.5}}, "(001), with the current at right angles to [100]": {"film": {"5 nm": 16.4, "10 nm": 12.4, "20 nm": 10.2}, "line": {"5 nm": 27.5, "10 nm": 17.5, "20 nm": 12.5}}, "(110), with the current along [001]": {"film": {"5 nm": 17.9, "10 nm": 13.1, "20 nm": 10.4}, "line": {"5 nm": 27.5, "10 nm": 17.6, "20 nm": 12.6}}, "(110), with the current at right angles to [001]": {"film": {"5 nm": 17.7, "10 nm": 13.0, "20 nm": 10.4}, "line": {"5 nm": 25.1, "10 nm": 16.8, "20 nm": 12.4}}, "(111), with the current along [10-1]": {"film": {"5 nm": 16.1, "10 nm": 12.3, "20 nm": 10.2}, "line": {"5 nm": 25.0, "10 nm": 16.7, "20 nm": 12.3}}, "(111), with the current at right angles to [10-1]": {"film": {"5 nm": 16.1, "10 nm": 12.3, "20 nm": 10.2}, "line": {"5 nm": 27.4, "10 nm": 17.6, "20 nm": 12.6}}}, "mean_resistivity_of_a_10_nm_line": {"range_across_methods_as_percent_of_their_mean": 14.0, "over_copper's_in_the_same_functional": {"r²SCAN": 2.14, "PBEsol": 2.05, "RPBE": 2.18, "r²SCAN with spin–orbit coupling": 2.19}}, "mean_resistivity_of_a_5_nm_line": {"range_across_methods_as_percent_of_their_mean": 11.0, "over_copper's_in_the_same_functional": {"r²SCAN": 1.86, "PBEsol": 1.79, "RPBE": 1.86, "r²SCAN with spin–orbit coupling": 1.89}}, "run_times": ["r²SCAN relaxation of the crystal, with a search for lower electronic states, in the DFT code (4 atoms): 31 s on 32 vCPUs (Intel Xeon).", "PBEsol relaxation of the crystal, with a search for lower electronic states, in the DFT code (4 atoms): 15 s on 32 vCPUs (Intel Xeon).", "RPBE relaxation of the crystal, with a search for lower electronic states, in the DFT code (4 atoms): 27 s on 32 vCPUs (Intel Xeon).", "r²SCAN phonons and phonon-limited resistivity, in the DFT code (4 atoms): 304 s on 32 vCPUs (Intel Xeon).", "PBEsol phonons and phonon-limited resistivity, in the DFT code (4 atoms): 44 s on one H100.", "RPBE phonons and phonon-limited resistivity, in the DFT code (4 atoms): 224 s on 32 vCPUs (AMD EPYC).", "r²SCAN with spin–orbit coupling phonons and phonon-limited resistivity, in the DFT code (4 atoms): 56 s on one H100."]}